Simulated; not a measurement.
{"formula": "MoSeS", "space_group": "P-6m2", "property": "shifts of the vibrations at Γ with pressure", "method": {"name": "harmonic modes at Γ, from force constants by displacements in r²SCAN+rVV10, in cells with 2% less and more volume, with the shape and atoms relaxed", "program": "The DFT code, with our own scripts for the modes and their slopes", "known_error": "In our tests on 14 insulators without moments, half of 62 measured slopes, all under 10 cm⁻¹ per GPa, were met within 0.4, and nine in ten within 1.1."}, "notes": ["A Grüneisen parameter is −d ln ν/d ln V, and a slope is that times the frequency over the bulk modulus, both at zero pressure and 0 K.", "Under 50 cm⁻¹ neither a Grüneisen parameter nor a slope counts as a value, since a small error in the forces can change them much.", "In our tests, two codes' Grüneisen parameters differed by up to 0.15 for lines above 170 cm⁻¹, and mostly by up to 0.4 for those from 90 to 150, and none under 90 was compared. For a line near 90 cm⁻¹ that pressure softens fast, they were −5.9 and −4.4.", "Polar modes are taken at their transverse frequencies."], "caution": "The crystal's structure or ground state is in some doubt; see the notes after the results.", "values": {"highest_mode_slope_cm-1_per_GPa": 2.7, "highest_mode_gruneisen_parameter": 0.23, "least_gruneisen_parameter_of_modes_from_50_cm-1": 0.19, "modes": [{"frequency_cm-1": 28, "symmetry": "E′", "allowed_in": "Raman and infrared", "gruneisen_parameter": null, "slope_cm-1_per_GPa": null, "kinetic_energy_and_motion": "Mo 52%, S 24%, Se 24%"}, {"frequency_cm-1": 49, "symmetry": "A2″", "allowed_in": "infrared", "gruneisen_parameter": null, "slope_cm-1_per_GPa": null, "kinetic_energy_and_motion": "Mo 52%, S 24%, Se 24%"}, {"frequency_cm-1": 171, "symmetry": "E″", "allowed_in": "Raman", "gruneisen_parameter": 0.24, "slope_cm-1_per_GPa": 1.0, "kinetic_energy_and_motion": "Se 100%"}, {"frequency_cm-1": 247, "symmetry": "A1′", "allowed_in": "Raman", "gruneisen_parameter": 0.31, "slope_cm-1_per_GPa": 1.9, "kinetic_energy_and_motion": "Se 100%; stretches Mo–Se"}, {"frequency_cm-1": 279, "symmetry": "E″", "allowed_in": "Raman", "gruneisen_parameter": 0.31, "slope_cm-1_per_GPa": 2.2, "kinetic_energy_and_motion": "S 100%; stretches Mo–S"}, {"frequency_cm-1": 292, "symmetry": "E′", "allowed_in": "Raman and infrared", "gruneisen_parameter": 0.19, "slope_cm-1_per_GPa": 1.4, "kinetic_energy_and_motion": "Mo 62%, Se 38%; stretches Mo–Se"}, {"frequency_cm-1": 360, "symmetry": "A2″", "allowed_in": "infrared", "gruneisen_parameter": 0.19, "slope_cm-1_per_GPa": 1.7, "kinetic_energy_and_motion": "Mo 62%, Se 38%; stretches Mo–Se"}, {"frequency_cm-1": 372, "symmetry": "E′", "allowed_in": "Raman and infrared", "gruneisen_parameter": 0.26, "slope_cm-1_per_GPa": 2.4, "kinetic_energy_and_motion": "S 60%, Mo 40%; stretches Mo–S"}, {"frequency_cm-1": 409, "symmetry": "A1′", "allowed_in": "Raman", "gruneisen_parameter": 0.27, "slope_cm-1_per_GPa": 2.8, "kinetic_energy_and_motion": "S 100%; stretches Mo–S"}, {"frequency_cm-1": 460, "symmetry": "A2″", "allowed_in": "infrared", "gruneisen_parameter": 0.23, "slope_cm-1_per_GPa": 2.7, "kinetic_energy_and_motion": "S 60%, Mo 40%; stretches Mo–S"}], "bulk_modulus_GPa": 40, "percent_change_of_axes_for_1_percent_of_volume": {"a": 0.12, "c": 0.76}}, "structure": {"cell": {"a": 3.237, "c": 12.766}, "sites": [["Mo", "1a", 0, 0, 0], ["Mo", "1d", "1/3", "2/3", 0.5], ["Se", "2g", 0, 0, 0.3683], ["S", "2h", "1/3", "2/3", 0.1204]], "relaxed_in": "r²SCAN+rVV10", "starting_structure": "a calculated one from the Alexandria database"}, "ground_state": {"method": "r²SCAN+rVV10", "program": "dft", "energy_above_hull_meV_per_atom": 13, "magnetic_order": "none"}, "notes_on_the_results": {"notes": ["A separate calculation of its harmonic spectrum, by frozen waves, found no imaginary mode at its own wavevectors.", "The remaining notes are on the crystal's structure and ground state.", "At its size, the gap in r²SCAN+rVV10 is typically 20 to 40% too narrow, by our tests, and can be under half the real one."]}, "run_times": {"this_property": ["r²SCAN+rVV10 relaxation in a fixed cell, 7 runs (6 atoms, 432 k-points): from 10 s (1 step) to 25 s (4 steps) on 4 vCPUs (AMD EPYC), summing to 1.8 min.", "r²SCAN+rVV10 finite-difference Γ-point phonons with their ground state, 4 runs (6 atoms): from 36 s (300 k-points) to 79 s (900 k-points) on 16 vCPUs, summing to 4.0 min.", "Together these used 72 vCPU-minutes."]}}